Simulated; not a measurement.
{"step": "HCl* → Cl* + H*", "covered_by": "Pt*, 12 in the cell, or 7.6 a nm²", "face": "PtSi(011)", "about": "Part of a network of reactions for the thermal atomic layer deposition of PtSi on itself. The slab was cut from the crystal at rev-vdW-DF2's lattice (a = 5.657, b = 3.626, c = 5.967 Å), and is 8.2 Å thick, with its lowest 50% of atoms held and Si outermost. In rev-vdW-DF2 it had the lowest surface energy of 37 endings of 9 low-index faces that aren't polar, each in its smallest cell, at chemical potentials midway between those of the film's equilibria with its two neighbouring solids. In rev-vdW-DF2's tests of this slab with Cl, CO and an adatom, a finer k-mesh than the energies' moved an energy of adsorption by up to 0.02 eV (1.4%), and more held layers by 0.11 eV (9.7%), where the percentages are of those energies' mean size.", "method": "Plane-wave PAW DFT in our DFT code. rev-vdW-DF2 made the structures and vibrations, from starts that learned potentials proposed, and r²SCAN+rVV10, optB88-vdW and RPBE are single points on those structures. optB88-vdW is close kin to rev-vdW-DF2, so their agreement shows little. RPBE has no dispersion, so it binds large fragments too weakly, to the slab and to each other. A star marks what is adsorbed. Energies are electronic, with no zero-point energy unless they say so. PET-MAD ran with D3 dispersion. The slab is Pt48Si48, with its lowest 48 atoms held, in a cell of 1.58 nm² by 25 Å, with a dipole correction. Its k-mesh is 2×2 shifted for structures and 2×2 shifted for energies, which are extrapolated from a Gaussian smearing of 0.2 eV. Each energy had a search for lower electronic states. rev-vdW-DF2's also tested for a magnet, and the other methods have spin only where it found one. In a bond or a structure the slab's atoms are marked (s) and the layer's (l), and z is from the slab's highest atom under the layer alone. Atoms count as bonded within 1.22 times the sum of their covalent radii plus 0.1 Å, and hollows of different stacking aren't told apart. Wavenumbers are with the slab held still, so by the reduced mass the stretch of a bond to one of its atoms is too low, by up to about half where that atom is much the lighter. The layer is held still too, so the stretch of a heavy atom's bond to one of its light atoms can be several times too low. The layer serves as the surface. Its atoms stay near their places in the lowest arrangement found in which all touch the slab, and none of the slab's moves by over about 1.8 Å. Each energy is taken against that layer alone. Whatever the equation names is added to the whole layer. Whether such a layer would form, or last at a process's temperature, isn't tested here. Each reactant and product is at its lowest found, in a cell of its own with the whole layer.", "the_layer_alone_in_rev-vdW-DF2": {"copies_by_their_bonds": {"Pt to 1 Pt and 2 Si": 5, "Pt to 3 Pt and 2 Si": 3, "Pt to 2 Pt and 2 Si": 2, "Pt to 3 Pt and 1 Si": 1, "Pt to 3 Pt and 3 Si": 1}, "contacts_of_bonding_length_between_copies": {"Pt–Pt": 18}, "it_rebuilds_the_face": "It moves atoms of the slab by up to about 1.7 Å."}, "search": "The learned potential PET-MAD began 18 scans and 40 guesses with the bonds half made, and refined the lowest. DFT tried 3 of its lowest paths, and a lower one may exist. Moves between sites are taken to be faster than the step.", "known_errors": ["Against 15 barriers of small molecules on Ru, Rh, Ir and NiAl, derived from measurements (three are those of functionals that match molecular beams, one of them RPBE), the mean absolute error was 0.41 eV (46% of the mean size) in rev-vdW-DF2, 0.50 (55%) in r²SCAN+rVV10, 0.35 (39%) in optB88-vdW and 0.16 (18%) in RPBE. On average rev-vdW-DF2 put the 7 from the gas 0.56 eV (77%) too low, the 5 splittings on the surface 0.29 eV (31%) too low and the 3 recombinations 0.28 eV (22%) too high. In rev-vdW-DF2, 29 differences between them of over 0.2 eV (0.87 on average) were 58% off, and 86% had the right sign. So rev-vdW-DF2 missed our pass mark (0.2 eV and 25%, with differences under 50% off and 85% right in sign). RPBE met it. Trends between faces are barely tested. No measured case had a halogen, a precursor or a large ligand, or was on Mo or a silicide.", "That check is of clean faces. Among spectators only two values were checked, water's binding among O on Ru and CO's barrier to burning among O on Rh (with 0.44 of a layer, against the measured 0.5), and the mean absolute error was 0.18 eV (20% of the mean size) in rev-vdW-DF2, 0.33 (37%) in r²SCAN+rVV10, 0.18 (21%) in optB88-vdW and 0.27 (30%) in RPBE. These are too few for a pass.", "A lower arrangement may exist. A fragment that is no step's reactant has seldom had such a start.", "Of 161 random states and tops on covered faces, a search twice as long from another seed found one lower by over 0.1 eV for 29 (18%), by 1.12 eV at most, and only a higher one for 25. It found one for 1 of the 2 that had none.", "In 14 random cases with no spin in the narrower cells, VASP's r²SCAN+rVV10 gave the saddles' heights over their two ends within 0.008 eV of this program's on average (1.0% of their mean size), and 0.04 eV at worst."], "outcome": "The top is a saddle that was converged on DFT's forces, with a negative curvature along its mode. DFT relaxations from its two sides gave the structures before and after it. Those could stop at 0.05 eV/Å, so either may be a shelf and no true minimum.", "top_above_the_reactants_eV": {"covered": {"rev-vdW-DF2": 0.05, "r²SCAN+rVV10": 0.1, "optB88-vdW": 0.0, "RPBE": 0.06, "range": "0.10 eV, of values near zero (0.10 eV without RPBE)"}, "clean": {"rev-vdW-DF2": 0.14, "r²SCAN+rVV10": 0.11, "optB88-vdW": 0.18, "RPBE": 0.15}}, "top_above_the_free_molecule_eV": {"covered": {"rev-vdW-DF2": -0.31, "r²SCAN+rVV10": -0.32, "optB88-vdW": -0.39, "RPBE": 0.19, "range": "0.58 eV, 192% of their mean size (0.08 eV without RPBE)", "signs": "differ, but only by RPBE's"}, "clean": {"rev-vdW-DF2": -0.11, "r²SCAN+rVV10": -0.15, "optB88-vdW": -0.1, "RPBE": 0.2}}, "top_above_the_products_eV": {"covered": {"rev-vdW-DF2": 1.51, "r²SCAN+rVV10": 1.73, "optB88-vdW": 1.5, "RPBE": 1.67, "range": "0.23 eV, 14% of their mean size (0.23 eV without RPBE)"}, "clean": {"rev-vdW-DF2": 2.08, "r²SCAN+rVV10": 2.4, "optB88-vdW": 2.12, "RPBE": 2.08}}, "reaction_energy_eV": {"covered": {"rev-vdW-DF2": -1.46, "r²SCAN+rVV10": -1.62, "optB88-vdW": -1.5, "RPBE": -1.61, "range": "0.16 eV, 10% of their mean size (0.16 eV without RPBE)", "signs": "agree"}, "clean": {"rev-vdW-DF2": -1.94, "r²SCAN+rVV10": -2.29, "optB88-vdW": -1.94, "RPBE": -1.93}}, "rise_of_the_top_from_the_clean_face_eV": {"rev-vdW-DF2": -0.2, "r²SCAN+rVV10": -0.17, "optB88-vdW": -0.29, "RPBE": -0.01, "range": "0.28 eV, 167% of their mean size (0.12 eV without RPBE)", "signs": "too near zero to tell"}, "rates": {"about": "By transition-state theory, at kT/h over the highest in free energy of the top and the two sides, with no tunnelling, diffusion or count of equivalent paths. Where two fragments meet, a constant is per site, and is to be multiplied by both coverages. The adsorbate's atoms vibrate harmonically on a rigid slab, with imaginary modes and those under 50 cm⁻¹ raised to that, which understates the entropy of what is loosely bound. They leave out the layer's own vibrations and the entropy of its arrangements.", "°C": [200, 300, 400], "forward": {"rev-vdW-DF2_zero_point_change_to_the_top_eV": -0.03, "rev-vdW-DF2_prefactor_over_the_top_at_300_°C_per_s": "1.1e+12", "log10_rate_constant_per_s": {"rev-vdW-DF2": [11.8, 11.9, 11.9], "r²SCAN+rVV10": [11.2, 11.4, 11.5], "optB88-vdW": [12.4, 12.3, 12.3], "RPBE": [11.7, 11.8, 11.8], "range": [1.2, 0.9, 0.8], "range_without_RPBE": [1.2, 0.9, 0.8]}}, "backward": {"rev-vdW-DF2_zero_point_change_to_the_top_eV": -0.07, "rev-vdW-DF2_prefactor_over_the_top_at_300_°C_per_s": "2.7e+12", "log10_rate_constant_per_s": {"rev-vdW-DF2": [-3.0, -0.3, 1.6], "r²SCAN+rVV10": [-5.2, -2.1, 0.0], "optB88-vdW": [-2.9, -0.2, 1.7], "RPBE": [-4.7, -1.7, 0.4], "range": [2.3, 1.9, 1.7], "range_without_RPBE": [2.3, 1.9, 1.7]}}, "from_the_gas": {"about": "Of an ideal gas that is trapped at every collision, and then either leaves or takes this step, on 15 sites a nm².", "collisions_per_site_and_s_at_10_Pa": [13000.0, 12000.0, 11000.0], "log10_chance_per_collision": {"rev-vdW-DF2": [-0.1, -0.2, -0.3], "r²SCAN+rVV10": [0.0, -0.1, -0.3], "optB88-vdW": [0.0, 0.0, -0.1], "RPBE": [-4.4, -4.0, -3.7], "range": [4.4, 4.0, 3.6], "range_without_RPBE": [0.1, 0.2, 0.2]}}}, "in_rev-vdW-DF2": {"apart": {"HCl*": "Cl to 1 Pt", "Cl*": "Cl to 1 Si", "H*": "H to 1 Pt"}, "along_the_path": {"before": {"eV_against_the_top_on_the_structures_mesh": -0.03, "parting_Cl1–H2_Å": 1.38, "bonded": "Cl to 1 Pt"}, "top": {"eV_against_the_top_on_the_structures_mesh": 0.0, "parting_Cl1–H2_Å": 1.45, "bonded": "Cl to 1 Pt; H to 1 Pt"}, "after": {"eV_against_the_top_on_the_structures_mesh": -1.29, "parting_Cl1–H2_Å": 6.09, "bonded": "Cl to 2 Pt; H to 1 Pt"}}, "at_the_top": {"bonds_to_the_slab_Å": {"Cl1–Pt(l)": [2.58], "H2–Pt(l)": [1.97]}, "own_bonds_Å": {"Cl1–H2": 1.45}, "bader_charge_e": -0.04, "bader_charges_e": {"Cl1": -0.3, "H2": 0.26}, "work_function_eV": {"the_layer_alone": 5.38, "with_it": 5.4}, "wavenumbers_cm-1": "62 81 121 495 617 1026", "structure_Å": "Cl1 0.00 0.00 2.62; H2 0.97 -0.77 1.88; Pt(l) -0.91 1.14 0.49; Pt(l) 2.14 -1.56 0.50"}}, "notes": ["HCl* is bound differently on the clean face (no bond to the slab), so the two faces' values are of unlike states.", "In RPBE the reactant lies above the free molecule at this structure, so barriers and rates from that state mean little there."], "doubts": ["Some of these results are doubtful; see the notes after them."], "notes_on_the_results": {"doubts": ["In rev-vdW-DF2 5 of 6 starts of HCl* didn't stay as they were. The lowest of those became Cl* + H*, 1.03 eV below the given state, which may be short-lived.", "Cl* moves distant atoms of the slab or the layer by up to 1.16 Å, so its energy may include a change of the face itself.", "H* moves distant atoms of the slab or the layer by up to 1.02 Å, so its energy may include a change of the face itself.", "On a rigid slab the saddle has no imaginary mode, so its lowest one is left out of the rates."]}, "run_times": ["a search for a fragment's layers with the learned potential PET-MAD (128 atoms): 9,086 s on 16 vCPUs (AMD EPYC).", "anneals by molecular dynamics, and relaxations with a learned potential, and not DFT (108 atoms): 104 s on one shared H100.", "relaxations with a learned potential, and not DFT (108 atoms): 1 s on one shared H100.", "rev-vdW-DF2 relaxation of a slab in our DFT code, 5 runs (108 atoms): 224 to 470 s each on 16 vCPUs (AMD EPYC, Intel Xeon).", "rev-vdW-DF2 single point on a slab in our DFT code, with a search for lower electronic states, 3 runs (108 to 110 atoms): 53 to 494 s each on 16 vCPUs (AMD EPYC, Intel Xeon).", "a search for a fragment's poses with the learned potential PET-MAD (110 atoms): 372 s on 16 vCPUs (AMD EPYC).", "a search for a step's saddles with the learned potential PET-MAD (110 atoms): 1,660 s on 16 vCPUs (AMD EPYC).", "rev-vdW-DF2 search for a saddle and its ends in our DFT code, with the learned potential PET-MAD choosing the steps (110 atoms): 1,898 s on 16 vCPUs (Intel Xeon).", "r²SCAN+rVV10 single point on a slab in our DFT code, with a search for lower electronic states, 2 runs (108 to 110 atoms): 172 to 224 s each on 16 vCPUs (AMD EPYC, Intel Xeon).", "optB88-vdW single point on a slab in our DFT code, with a search for lower electronic states, 2 runs (108 to 110 atoms): 55 to 131 s each on 16 vCPUs (AMD EPYC, Intel Xeon).", "RPBE single point on a slab in our DFT code, with a search for lower electronic states, 2 runs (108 to 110 atoms): 40 to 60 s each on 16 vCPUs (AMD EPYC, Intel Xeon).", "rev-vdW-DF2 force constants of an adsorbate by finite differences in our DFT code (110 atoms): 378 s on 16 vCPUs (Intel Xeon)."]}